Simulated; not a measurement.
{"formula": "NaVO2F2", "space_group": "P2_1", "property": "quasiparticle band gap", "method": {"name": "G₀W₀ from r²SCAN with the DFT code's correction for the incomplete basis, without phonons or spin–orbit coupling", "program": "The DFT code, with the basis correction from", "known_error": "In our tests on 28 compounds of Ti, V or Cr, G₀W₀ from r²SCAN with the basis correction and the self-energy's diagonal alone missed 9 measured band gaps by 0.3 eV on average (by 6% in the median) and by 0.9 at worst, and was too wide in 7 and too narrow in 2. It lay from 0.27 eV below to 2.61 eV above the 19 measured optical gaps, which excitons can lower, and differed from them by 32% in the median. Spin–orbit coupling was included in 24 of those tests."}, "notes": ["Excitons absorb light below this gap: by some tens of meV in a covalent semiconductor, by up to several tenths of an eV in an oxide, and by 1 to 4 eV where molecular ions or separate groups, such as NO₂⁻ or VO₄³⁻, hold them.", "Coordinates of k are in the reciprocal axes of the conventional cell."], "structure": {"cell": {"a": 6.38, "b": 3.532, "c": 7.151, "beta": 109.55}, "sites": [["Na", "2a", 0.1294, 0, 0.2143], ["V", "2a", 0.3638, 0.0394, 0.7854], ["O", "2a", 0.2162, 0.0427, 0.5582], ["O", "2a", 0.4065, 0.5116, 0.8598], ["F", "2a", 0.1237, 0.9988, 0.8873], ["F", "2a", 0.3587, 0.4985, 0.2423]], "relaxed_in": "r²SCAN", "starting_structure": "a measured one from the Crystallography Open Database"}, "values": {"band_gap_eV": 4.37, "gap_type": "indirect", "valence_top_at": "near k = (0, 0.32, 0.5)", "conduction_bottom_at": "zone-boundary point k = (0.5, 0, 0)", "least_direct_gap_eV": 4.94, "least_direct_gap_at": "zone-boundary point k = (0.5, 0, 0)", "numerical_error_eV": 0.25, "quasiparticle_weight_at_valence_top": 0.73, "quasiparticle_weight_at_conduction_bottom": 0.73, "gap_between_the_same_states_in_r²SCAN_eV": 2.62, "gap_between_the_same_states_with_bare_exchange_eV": null}, "ground_state": {"method": "r²SCAN", "program": "dft", "energy_above_hull_meV_per_atom": 0, "band_gap_eV": 2.62, "magnetic_order": "none"}, "notes_on_the_results": {"notes": ["On 45 k-points, with the screening and the empty bands cut off at 100 eV, G₀W₀'s gap is an unconverged 4.68 eV between the final edge states. Extrapolating the mesh, from 16 and 45 points, changes that by −0.02 eV. The DFT code's own correction for the incomplete basis, taken from two further runs on that finer mesh, one without it and one with it and with the program's own choice of bands and screening cutoff, changes it by −0.29 eV. An edge lies between the mesh's points, where the correction is interpolated. The numerical error is about ±0.25 eV, mostly from the basis. The basis's share of that error isn't measured for this crystal, but is taken as 40% of the correction, and at least 0.25 eV.", "An edge lies at a k-point that only the coarser mesh has, so the gap with bare exchange isn't given.", "The compact d levels of V converge very slowly with the basis in GW, so where they form a band edge, the gap rests on the DFT code's correction for that basis, and may be off by a few tenths of an eV. Its accuracy isn't established for V, where the error may be larger.", "As is usual, this G₀W₀ takes only the self-energy's diagonal, and linearises the quasiparticle equation. The weights Z are from the runs without the basis correction.", "The DFT code gives the quasiparticle levels and their correction for the basis, and our own scripts extrapolate them in k-points and interpolate them onto a denser mesh of k-points."]}, "run_times": {"this_property": ["G₀W₀@r²SCAN quasiparticle energies with their ground state (12 atoms, 16 k-points, 393 bands, 100 eV screening cutoff): 28 s on 4 vCPUs (AMD EPYC).", "G₀W₀@r²SCAN quasiparticle energies with their ground state (12 atoms, 45 k-points, 393 bands, 100 eV screening cutoff): 21 s on 16 vCPUs (AMD EPYC).", "r²SCAN single point with band energies (12 atoms, 60 k-points, bands at 17 k-points): 9 s on 4 vCPUs (AMD EPYC).", "G₀W₀@r²SCAN quasiparticle energies without the basis correction, with their ground state (12 atoms, 45 k-points, 393 bands, 100 eV screening cutoff): 68 s on 4 vCPUs (Intel Xeon).", "G₀W₀@r²SCAN quasiparticle energies with the basis correction, with their ground state (12 atoms, 45 k-points, 276 bands, 100 eV screening cutoff): 75 s on 4 vCPUs (Intel Xeon).", "Together these used 18 vCPU-minutes."]}}